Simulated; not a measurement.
{"formula": "TcCl2F2", "space_group": "Immm", "property": "orbital make-up of the electronic states", "method": {"name": "r²SCAN+rVV10, with Löwdin's projections of the states", "program": "our DFT code", "known_error": "In our tests on 61 crystals, our DFT code and VASP agreed within 0.05 eV on a centre and 1 point on a share nine times in ten, but another choice of orbitals often changes a share by 10 to 60% of itself, and typically moves a centre by 0.1 eV, or by 0.3 for an early metal's d and 0.7 for a metal's p."}, "notes": ["Our DFT code projects the states on free atoms' orbitals, made orthogonal by Löwdin's method, and our own script averages over energy, so counts and shares are approximate.", "A shell's centre is the mean energy of the middle 80% of its filled states, over all its element's atoms, and its marks are the means around their 10% and 90% points. Its count includes its share of the bonds, so a formally empty shell has one too.", "What a shell has below the lowest energy that is counted, as in the 2s bands of N, O and F, is left out, so its count can be short.", "Energies are from the valence-band top, and states are counted down to −12 eV. A shell may have gaps between its marks, so its centre is a mean and needn't be a level. Weight in a distant band can pull a mark far out, and the centre too.", "The shares of the highest filled and the lowest empty state are means over any states that are degenerate with them. Those within 0.3 eV can differ, since a flatter band nearby can outweigh that state.", "The rest of the states lies in shells that aren't named, such as most elements' outer s, or in no orbital, as between the atoms. Most metals' empty p shells aren't projected on, so their neighbours' counts and shares take in part of that weight.", "The remaining notes are on the crystal's structure and ground state.", "Without a U, the gap in r²SCAN+rVV10 of a compound with moments on an open d shell can be several times too narrow.", "r²SCAN+rVV10 can choose the wrong magnetic order, or give one to a crystal that really has none."], "values": {"filled_shells": {"Tc 4d": {"electrons_per_atom": 5.0, "centre_eV": -3.64, "lower_mark_eV": -6.0, "upper_mark_eV": -0.3}, "Cl 3p": {"electrons_per_atom": 5.1, "centre_eV": -3.63, "lower_mark_eV": -5.8, "upper_mark_eV": -1.9}, "F 2p": {"electrons_per_atom": 5.5, "centre_eV": -3.7, "lower_mark_eV": -5.7, "upper_mark_eV": -1.8}}, "shares_within_0.3_eV_of_the_valence_band_top_percent": {"Tc 4d": 55, "F 2p": 28, "Cl 3p": 17, "the rest": 1}, "shares_within_0.3_eV_of_the_conduction_band_bottom_percent": {"Tc 4d": 75, "Cl 3p": 22, "F 2p": 1, "the rest": 2}, "shares_of_the_highest_filled_state_percent": {"Tc 4d": 51, "Cl 3p": 25, "F 2p": 23, "the rest": 1}, "shares_of_the_lowest_empty_state_percent": {"Tc 4d": 83, "Cl 3p": 15, "the rest": 2}}, "structure": {"cell": {"a": 6.461, "b": 7.347, "c": 7.294}, "sites": [["Tc", "4e", 0.2199, 0, 0], ["Cl", "4g", 0, 0.2526, 0], ["Cl", "4h", 0, 0.2852, 0.5], ["F", "8m", 0.2252, 0, 0.2601]], "relaxed_in": "r²SCAN+rVV10", "starting_structure": "a calculated one from the Alexandria database"}, "ground_state": {"method": "r²SCAN+rVV10", "program": "our DFT code", "energy_above_hull_meV_per_atom": 63, "magnetic_order": "antiferromagnetic"}, "run_times": {"this_property": ["Our DFT code, r²SCAN+rVV10 single point with density of states (20 atoms, 4×4×4 k-mesh, 576-point k-mesh for the density of states, spin-polarised): 55 s on 16 vCPUs (Intel Xeon)."]}}